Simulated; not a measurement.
{"formula": "TiCoIrGa", "space_group": "F-43m", "property": "Mössbauer parameters", "of": {"nucleus": "193Ir"}, "method": {"name": "r²SCAN", "program": "dft", "known_error": "These runs use the DFT code's usual PAW data, as the ground state did."}, "notes": ["The hyperfine field rests on the calculated magnetic order, leaves out its orbital and dipolar parts, which can be as large, and isn't given as a value. It has hardly been tested at this nucleus, and may be several times off.", "Spin–orbit coupling is left out, which can move the gradients at and beside Ir. In our tests it moved some heavy elements' by next to nothing, and Bi's in Bi₂Se₃ by over half.", "The gradients are those of the magnetic state, whose order, uneven filling of the orbitals or slight distortion can give a site a gradient or an asymmetry that the structure's symmetry forbids.", "The remaining notes are on the crystal's structure and ground state.", "r²SCAN can give a metal moments that are too large, or that the real one lacks, and can choose the wrong order."], "structure": {"cell": {"a": 6.001}, "sites": [["Ti", "4a", 0, 0, 0], ["Co", "4c", 0.25, 0.25, 0.25], ["Ir", "4d", 0.75, 0.75, 0.75], ["Ga", "4b", 0.5, 0.5, 0.5]], "relaxed_in": "r²SCAN", "starting_structure": "a calculated one from the Open Quantum Materials Database"}, "values": {"sites": {"Ir": {"isomer_shift_mm_per_s": 0.83, "quadrupole_splitting_mm_per_s": -0.13, "Vzz_1e21_V_per_m2": -0.87, "asymmetry": 0, "Vzz_axis": "along ⟨100⟩", "contact_hyperfine_field_T": null}}}, "ground_state": {"method": "r²SCAN", "program": "dft", "energy_above_hull_meV_per_atom": 0, "magnetic_order": "antiferromagnetic"}, "notes_on_the_results": {"notes": ["The parameters are for atoms at rest. Velocities are for the γ ray of 73 keV. The splitting has the sign of eQVzz, for the ground level's tabulated quadrupole moment Q of +751 mb (Stone, IAEA, INDC(NDS)-0833, 2021).", "At Ir the calculation gives a contact hyperfine field of size 20.3 T.", "By Löwdin's projections in the DFT code, Ir's d orbitals hold 8.07 electrons, and dxy + dx²−y² − (dxz + dyz)/2 − dz² is −0.01, with z along the axis of Vzz. These counts move charge from anions to cations, so they compare only between sites with like neighbours, and to about 0.03 electron. A positive imbalance makes Vzz more positive, but uneven p orbitals, which aren't counted, often outweigh it.", "The isomer shift is against Ir metal, from the density at the nucleus by a straight line that is fitted to the measured shifts of 7 sites. So few sites make the known error itself unsure, and five of them are complex ions, which we calculated in salts of our own choice.", "The structure's symmetry would allow no gradient at Ir, but the magnetic order, or a distortion too slight to be shown, breaks that symmetry."]}, "run_times": {"this_property": ["r²SCAN single point with electric field gradients (8 atoms, 3,528 k-points, spin-polarised): 69 s on 16 vCPUs (Intel Xeon).", "r²SCAN single point with electric field gradients on a coarser k-mesh as a check (8 atoms, 1,694 k-points, spin-polarised): 3.4 min on 4 vCPUs (Intel Xeon).", "r²SCAN single point (8 atoms, 768 k-points, spin-polarised): 1.8 min on 4 vCPUs (AMD EPYC).", "Together these used 39 vCPU-minutes."]}}